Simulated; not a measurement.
{"formula": "Cs2Cr(SO4)2·6H2O", "space_group": "P2_1/c", "property": "band gap", "method": {"name": "HSE06, without phonons or spin–orbit coupling", "program": "dft", "known_error": "In our tests on 44 magnetic insulators of 3d metals, HSE06 missed the measured gap, mostly an edge of absorption, by 0.7 eV on average, and was usually too wide."}, "notes": ["Excitations within a partly filled d shell can absorb light far below this gap.", "The remaining notes are on the crystal's structure and ground state.", "r²SCAN+U can choose the wrong magnetic order, or give one to a crystal that really has none."], "caution": "The crystal's structure or ground state is in some doubt; see the notes after the results.", "values": {"band_gap_eV": 3.97, "gap_type": "direct", "valence_top_at": "Γ", "conduction_bottom_at": "Γ", "least_direct_gap_eV": 3.97, "sizes_of_the_largest_moments_within_atomic_spheres_μB": {"Cr": 3.2}}, "structure": {"cell": {"a": 6.326, "b": 12.876, "c": 9.513, "beta": 105.87}, "sites": [["Cs", "4e", 0.3529, 0.1455, 0.6179], ["Cr", "2a", 0, 0, 0], ["H", "4e", 0.0256, 0.6912, 0.6815], ["H", "4e", 0.0843, 0.6044, 0.7999], ["H", "4e", 0.0869, 0.1264, 0.2271], ["H", "4e", 0.31, 0.6422, 0.5321], ["H", "4e", 0.3196, 0.0966, 0.2006], ["H", "4e", 0.3338, 0.5685, 0.4058], ["S", "4e", 0.265, 0.6432, 0.1194], ["O", "4e", 0.0014, 0.1182, 0.8006], ["O", "4e", 0.0576, 0.6742, 0.1532], ["O", "4e", 0.1624, 0.1092, 0.1526], ["O", "4e", 0.2171, 0.5787, 0.9864], ["O", "4e", 0.2912, 0.5697, 0.498], ["O", "4e", 0.3896, 0.7372, 0.1007], ["O", "4e", 0.4023, 0.5814, 0.2442]], "relaxed_in": "r²SCAN+U (U = 1 eV on Cr)", "starting_structure": "a measured one from the Crystallography Open Database"}, "ground_state": {"method": "r²SCAN+U", "program": "dft", "energy_above_hull_meV_per_atom": 31, "band_gap_eV": 2.32, "magnetic_order": "ferromagnetic", "kind_of_order_is_decided_in_this_method": false}, "notes_on_the_results": {"notes": ["Both edges belong to the majority spin.", "The remaining notes are on the crystal's structure and ground state.", "The magnetic order is undecided, since the lowest states are too close to rank with confidence."]}, "run_times": {"this_property": ["HSE06 single point with band energies (62 atoms, 12 k-points, bands at 7 k-points, spin-polarised): 1.7 min on 32 vCPUs (Intel Xeon)."]}}